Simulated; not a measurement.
{"material": "amorphous Ti₉₁Al₉ oxide", "nominal_atomic_percent": {"Al": 3.05, "O": 66.16, "Ti": 30.8}, "how_its_cells_were_made": "The learned potential PET-MAD-S 1.6 cooled 6 melts of about 100 atoms (starting temperature 2800 to 3200 K) at 61 to 71 K/ps, with its pressure corrected to DFT's, to 45% of their starting temperature, and then to 300 K in a few ps. VASP, in r²SCAN+rVV10 without spin, then relaxed each glass's atoms and volume at 0 K. Springs kept the hot anions from pairing. So fast a quench leaves more disorder than a real glass has, and the composition may really crystallise or unmix.", "cell": "Number 5 of 6. One cell's values scatter about the glass's.", "atoms_in_the_cell": {"Al": 4, "O": 66, "Ti": 30}, "structure": {"method": "A learned potential's quench, last relaxed in r²SCAN+rVV10 by our DFT code.", "cubic_cell_side_angstrom": 10.404, "positions_angstrom": {"Al": [[8.54, 7.58, 2.02], [2.74, 5.63, 1.2], [7.12, 9.77, 0.25], [1.89, 8.53, 1.12]], "O": [[9.3, 2.39, 2.88], [3.77, 3.94, 8.09], [5.93, 0.58, 9.86], [3.28, 1.6, 9.24], [8.32, 2.21, 9.82], [5.75, 8.24, 8.22], [6.2, 2.36, 2.32], [9.88, 1.93, 5.33], [4.36, 3.94, 3.53], [3.55, 4.32, 0.38], [2.45, 5.71, 2.98], [9.06, 1.44, 7.7], [0.38, 9.42, 7.92], [9.29, 3.89, 1.08], [1.55, 8.21, 2.84], [3.99, 2.35, 5.64], [0.66, 9.19, 0.09], [6.46, 3.82, 0.05], [0.06, 4.68, 3.87], [6.2, 2.7, 8.07], [8.54, 8.75, 0.7], [0.7, 0.25, 2.53], [7.15, 4.45, 2.42], [5.97, 9.82, 4.58], [8.66, 9.49, 6.16], [8.33, 10.35, 3.7], [0.52, 10.04, 5.03], [4.98, 6.3, 2.04], [8.01, 9.8, 9.01], [8.57, 7.49, 8.05], [10.15, 6.79, 1.79], [1.52, 1.03, 7.15], [3.93, 0.5, 7.08], [5.44, 5.97, 9.79], [9.82, 3.87, 7.06], [4.06, 7.9, 3.77], [7.94, 6.29, 0.85], [1.07, 3.03, 9.08], [7.67, 3.92, 5.1], [6.94, 8.12, 2.82], [3.01, 0.12, 3.98], [1.98, 3.56, 6.35], [10.35, 6.87, 9.53], [7.65, 0.75, 1.38], [3.44, 9.33, 9.22], [2.98, 9.88, 1.31], [5.92, 5.58, 4.49], [8.97, 5.85, 5.99], [1.12, 7.3, 5.06], [6.94, 7.65, 5.85], [1.23, 2.24, 1.19], [3.36, 5.41, 5.42], [3.66, 1.8, 1.22], [5.63, 8.54, 0.45], [1.12, 4.81, 0.94], [9.11, 4.76, 9.14], [5.28, 10.27, 2.13], [6.24, 1.87, 4.62], [2.73, 8.78, 6.28], [6.56, 0.24, 7.03], [3.55, 6.65, 8.1], [9.11, 7.65, 3.79], [6.38, 5.23, 7.42], [1.81, 2.63, 3.55], [2.9, 7.22, 0.49], [1.06, 5.92, 7.43]], "Ti": [[7.33, 8.7, 7.51], [9.83, 5.6, 0.39], [2.02, 9.01, 4.54], [9.74, 2.99, 8.69], [0.68, 6.61, 3.56], [4.48, 7.6, 9.34], [7.73, 2.71, 1.16], [9.93, 0.82, 3.75], [2.93, 3.52, 4.71], [4.15, 0.39, 0.06], [9.48, 3.77, 5.26], [2.45, 9.78, 7.68], [10.13, 0.25, 6.7], [5.52, 4.31, 8.75], [2.98, 2.2, 7.31], [7.88, 8.7, 4.63], [7.13, 5.73, 5.88], [7.2, 1.28, 8.49], [9.73, 8.67, 9.52], [2.49, 2.92, 0.01], [5.23, 8.41, 2.32], [9.71, 5.9, 7.75], [0.33, 3.46, 2.26], [5.32, 0.67, 5.74], [2.4, 0.97, 2.46], [6.35, 5.46, 1.0], [2.73, 5.34, 7.15], [6.19, 3.65, 3.78], [6.62, 0.69, 3.05], [4.19, 6.08, 3.82]]}}, "density": {"method": "The volume that VASP's r²SCAN+rVV10 gave after the learned potential's quench.", "known_error": "It was 4% from the measured density (root mean square) in 45 oxide glasses and dense films.", "g_per_cm3": 3.83}, "thermal_conductivity": {"method": "Calculated by the harmonic theory of Allen and Feldman, in r²SCAN+rVV10 without spin, by our plane-wave PAW DFT code. That relaxed the cell's atoms again at its volume, to 0.003 eV/Å, and found its force constants by perturbation theory, at 500 eV and Γ. They were interpolated to 4×4×4 wavevectors, with the long-ranged forces of the Born charges. A mode's diffusivity sums its couplings to the others by the heat flux, and we gave that sum's delta function a Gaussian's standard deviation of 1.3 meV, which is four spacings of the lower half of the modes. The modes have Bose–Einstein statistics, and the structure is frozen at every temperature. Anharmonicity, the long free paths of sound waves, any electrons' heat and a film's interfaces are left out.", "known_error": "It usually reads low, and it failed its check on films. For about 55 bulk oxide glasses at room temperature, it gave a median 0.8 of the measured value, and 0.65 to 1.1 for eight in ten. About a quarter of those were measured as diffusivities, which we multiplied by our own heat capacities. For 19 oxide and nitride films the median was 0.8 too, but that range was 0.5 to 1.6, and it predicted the changes between one laboratory's films no better than assuming none. In–Zn and In–Ga–Zn oxides read 0.45 to 0.75, and no oxide of Hf or Zr could be checked. Other temperatures are nearly unchecked, and the cold values can be much lower still, as Si₃N₄'s was at 100 K.", "at_300_k_w_per_m_k": 1.23, "along_x_y_and_z_at_300_k_w_per_m_k": [1.15, 1.24, 1.31], "by_temperature_w_per_m_k": {"100 K": 0.534, "150 K": 0.802, "200 K": 0.997, "250 K": 1.13, "300 K": 1.23, "400 K": 1.36, "500 K": 1.43, "600 K": 1.47}}, "dielectric_response": {"method": "Perturbation theory in r²SCAN+rVV10 by our DFT code, on a shifted 2×2×2 mesh, with the ions' part from the harmonic modes at Γ. One soft mode can dominate that part in a cell.", "known_error": "These weren't themselves checked against measurements. In 356 oxide cells both constants were a median 2% above those of a method in VASP, whose static constant erred by about 25% against measured oxides. That one was 1.6 to 1.8 times too high for five of nine films with much La or Zr, and only 0.4 to 0.6 of the four highest measured constants, those of Nb₂O₅, SrTa₂O₆, LaLuO₃ and a bismuth borate.", "electronic_dielectric_constant": 5.35, "static_dielectric_constant": 27.6, "mean_born_charges_e": {"Al": 3.21, "O": -2.59, "Ti": 5.27}}, "run_times": ["r²SCAN+rVV10 relaxation, perturbation theory with a field and Allen–Feldman sums in our DFT code (100 atoms): 564 s on 16 vCPUs (AMD EPYC)."]}